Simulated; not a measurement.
{"formula": "LiI", "space_group": "Fm-3m", "property": "the elastic constants, and the bulk, shear and Young's moduli", "method": {"name": "small strains, starting from the crystal as relaxed in vdW-DF3-opt2", "program": "VASP 6.6.1", "run_in": "vdW-DF3-opt2", "as_run": ["VASP strained the relaxed crystal, in vdW-DF3-opt2."], "in_general": "The cell is strained slightly along each independent direction, its atoms are relaxed, and the elastic constants are read from the stresses, in the ground state's own method and magnetic order. The moduli are Hill's means for a dense polycrystal at 0 K. They say how a perfect crystal gives at first, and nothing of when it yields or breaks. Our DFT code, VASP or ABINIT gives the forces and stresses, and our own scripts fit the constants to them. Outside our DFT code they also relax the atoms, and they correct VASP's stress for its cutoff."}, "notes": ["VASP strained the relaxed crystal, in vdW-DF3-opt2."], "structure": {"cell": {"a": 5.934}, "sites": [["Li", "4a", 0, 0, 0], ["I", "4b", 0.5, 0.5, 0.5]], "relaxed_in": "vdW-DF3-opt2", "starting_structure": "a measured one from the Crystallography Open Database"}, "values": {"bulk_modulus_in_GPa": 23, "shear_modulus_in_GPa": 15, "Young's_modulus_in_GPa": 37}, "notes_on_the_results": {"notes": ["Elastic constants in GPa (atoms relaxed under strains of about 1%): C₁₁ = 41.8, C₁₂ = 13.1, C₄₄ = 15.9.", "A polycrystal, by Hill's mean: bulk modulus 22.7 GPa, shear modulus 15.2 GPa, Young's modulus 37.3 GPa, Poisson's ratio 0.23."]}, "run_times": {"this_calculation": ["The learned potential PET-OMat, finite-difference Hessian to precondition DFT's relaxation, 2 runs (2 atoms): 1 s each on 4 vCPUs (AMD EPYC).", "VASP, vdW-DF3-opt2 relaxation in a fixed cell for the elastic constants, 2 runs (2 atoms, 7×7×7 k-mesh, 1 step): 8 to 14 s each on 16 vCPUs (AMD EPYC).", "Together these used 6.0 vCPU-minutes."]}}